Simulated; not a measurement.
{"formula": "Bi6MoO12", "space_group": "R-3", "property": "electric field gradients and quadrupole couplings", "method": {"name": "r²SCAN", "program": "dft", "known_error": "In our tests on 74 crystals, 83 quadrupole couplings of various elements lay typically 10% from the measured ones, and within 25% four times in five, though small ones can be far off."}, "notes": ["The gradients are for atoms at rest. Vzz is the tensor's principal value of largest size. A coupling is the size of eQVzz/h, for the isotope's tabulated quadrupole moment Q (Stone, IAEA, INDC(NDS)-0833, 2021, and for Bi arXiv:2503.19488). A site's number counts its element's sites in the structure's order. The gradients are calculated with harder PAW data than usual, which can change the gradients at elements other than Bi by about a tenth.", "Spin–orbit coupling is left out, which can move the gradients at and beside Bi. In our tests it moved some heavy elements' by next to nothing, and Bi's in Bi₂Se₃ by over half.", "The remaining notes are on the crystal's structure and ground state.", "With spin–orbit coupling a gap in r²SCAN is usually too narrow, so it needn't be nearer the real one than the gap without."], "caution": "Some of these results are doubtful; see the notes after them.", "structure": {"cell": {"a": 10.407, "c": 9.354}, "sites": [["Bi", "18f", 0.0472, 0.2387, 0.6599], ["Mo", "3a", 0, 0, 0], ["O", "18f", 0.0412, 0.1694, 0.8837], ["O", "18f", 0.0397, 0.2001, 0.3861]], "relaxed_in": "r²SCAN", "starting_structure": "a calculated one from the Alexandria database"}, "values": {"sites": {"Bi": {"Vzz_1e21_V_per_m2": -29.9, "asymmetry": 0.67, "Vzz_axis": "at 52° to its shortest bond (to O)", "isotope": "209Bi", "quadrupole_coupling_size_MHz": 305, "highest_NQR_line_MHz": 48.9}, "Mo": {"Vzz_1e21_V_per_m2": 0.58, "asymmetry": 0.0, "isotope": "95Mo", "quadrupole_coupling_size_MHz": 0.308, "highest_NQR_line_MHz": 0.092}, "O1": {"Vzz_1e21_V_per_m2": 4.33, "asymmetry": 0.32, "isotope": "17O", "quadrupole_coupling_size_MHz": 2.68, "highest_NQR_line_MHz": 0.79}, "O2": {"Vzz_1e21_V_per_m2": -6.1, "asymmetry": 0.9, "isotope": "17O", "quadrupole_coupling_size_MHz": 3.78, "highest_NQR_line_MHz": 1.02}}}, "ground_state": {"method": "r²SCAN", "program": "dft", "energy_above_hull_meV_per_atom": 31, "magnetic_order": "none"}, "notes_on_the_results": {"notes": ["By Löwdin's projections, Bi's p orbital along the axis of Vzz holds 0.63 electrons, and the two across it 0.52 each on average. These counts move charge from anions to cations, so they compare only between sites with like neighbours, and to about 0.03 electron. In our tests an imbalance of under 0.2 electron followed the gradient poorly.", "Where the asymmetry is near 1, Vzz's sign and axis say little.", "The remaining notes are on the crystal's structure and ground state.", "Without spin–orbit coupling, a wide gap in r²SCAN of an oxide of Bi is typically within about 10% of the measured edge of absorption."]}, "run_times": {"this_property": ["r²SCAN single point with electric field gradients (19 atoms, 144 k-points, 800 eV cutoff): 13 s on 16 vCPUs (AMD EPYC).", "r²SCAN single point (19 atoms, 144 k-points): 7 s on 16 vCPUs (AMD EPYC).", "Together these used 5.3 vCPU-minutes."]}}